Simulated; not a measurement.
{"formula": "AgNiF6", "space_group": "P2_1/c", "property": "orbital make-up of the electronic states", "method": {"name": "r²SCAN+U (U = 2.4 eV on Ni), with Löwdin's projections of the states", "program": "our DFT code", "known_error": "In our tests on eleven compounds of Cr to Ni, VASP's U, which acts on other orbitals than our DFT code's, gave the d states 1 to 9 points more of the valence edge, in one made the lowest empty state another band's, and moved the d states' centre up by up to 0.4 eV and the anion's p down by up to 0.6 in the five where those were compared, while another choice of orbitals often changes a share by 10 to 60% of itself."}, "notes": ["Our DFT code projects the states on free atoms' orbitals, made orthogonal by Löwdin's method, and our own script averages over energy, so counts and shares are approximate.", "A shell's centre is the mean energy of the middle 80% of its filled states, over all its element's atoms, and its marks are the means around their 10% and 90% points. Its count includes its share of the bonds, so a formally empty shell has one too.", "What a shell has below the lowest energy that is counted, as in the 2s bands of N, O and F, is left out, so its count can be short.", "Energies are from the valence-band top, and states are counted down to −12 eV. A shell may have gaps between its marks, so its centre is a mean and needn't be a level. Weight in a distant band can pull a mark far out, and the centre too.", "The U lowers the filled states of the shell that it acts on and raises the empty ones, so these figures depend on its size.", "The shares of the highest filled and the lowest empty state are means over any states that are degenerate with them. Those within 0.3 eV can differ, since a flatter band nearby can outweigh that state.", "The rest of the states lies in shells that aren't named, such as most elements' outer s, or in no orbital, as between the atoms. Most metals' empty p shells aren't projected on, so their neighbours' counts and shares take in part of that weight.", "The remaining notes are on the crystal's structure and ground state.", "r²SCAN+U can choose the wrong magnetic order, or give one to a crystal that really has none."], "caution": "The crystal's structure or ground state is in some doubt; see the notes after the results.", "values": {"filled_shells": {"Ag 4d": {"electrons_per_atom": 8.9, "centre_eV": -3.88, "lower_mark_eV": -6.2, "upper_mark_eV": -1.2}, "Ni 3d": {"electrons_per_atom": 7.8, "centre_eV": -3.53, "lower_mark_eV": -5.9, "upper_mark_eV": -1.2}, "F 2p": {"electrons_per_atom": 5.6, "centre_eV": -3.0, "lower_mark_eV": -5.7, "upper_mark_eV": -1.1}}, "shares_within_0.3_eV_of_the_valence_band_top_percent": {"F 2p": 61, "Ag 4d": 23, "Ni 3d": 14, "the rest": 2}, "shares_within_0.3_eV_of_the_conduction_band_bottom_percent": {"F 2p": 44, "Ag 4d": 32, "Ni 3d": 21, "the rest": 2}, "shares_of_the_highest_filled_state_percent": {"F 2p": 60, "Ni 3d": 24, "Ag 4d": 13, "the rest": 2}, "shares_of_the_lowest_empty_state_percent": {"Ni 3d": 51, "F 2p": 43, "Ag 4d": 4, "the rest": 2}}, "structure": {"cell": {"a": 4.963, "b": 5.297, "c": 9.157, "beta": 124.58}, "sites": [["Ag", "2a", 0, 0, 0], ["Ni", "2d", 0.5, 0, 0.5], ["F", "4e", 0.1233, 0.1669, 0.433], ["F", "4e", 0.2788, 0.7, 0.436], ["F", "4e", 0.3862, 0.0362, 0.2601]], "relaxed_in": "r²SCAN+U (U = 2.4 eV on Ni)", "starting_structure": "a calculated one from the Alexandria database"}, "ground_state": {"method": "r²SCAN+U", "program": "our DFT code", "energy_above_hull_meV_per_atom": 34, "magnetic_order": "antiferromagnetic"}, "notes_on_the_results": {"notes": ["The remaining notes are on the crystal's structure and ground state.", "Another structure of this formula, one built by analogy with a form of AgPdF₆, in space group P-1, lies 8 meV per atom below the crystal.", "Against the structure on which the magnetic orders were first compared, the lowest one's relaxation strains the crystal by up to 2.4% and shifts atoms by up to 0.08 Å.", "The electrons with a U may settle in several states, and this is the lowest that a search found in this cell.", "The crystal has moments on Ag, which has no U, and in our tests on such compounds the gap in r²SCAN+U was typically a third of HSE06's."]}, "run_times": {"this_property": ["Our DFT code, r²SCAN+U single point with density of states (16 atoms, 144 k-points, 968-point k-mesh for the density of states, spin-polarised): 96 s on 16 vCPUs (AMD EPYC)."]}}